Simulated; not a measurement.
{"material": "amorphous Er₀.₆La₀.₄O₁.₅ on GaN", "family": "amorphous insulators on GaN and silicon carbide", "design": {"channel": "GaN", "host": "Er", "guest": "La", "share": 0.4, "nitrogen": 0}, "what": "one periodic stack of amorphous Er₀.₆La₀.₄O₁.₅ and GaN(0001), with two interfaces", "formula": "Er24Ga120La16H18N120O69", "method": "Quenched from the melt with the learned potential PET-MAD, and partly relaxed in r²SCAN (our DFT code) with the channel's inner planes held. The barriers use this stack's line-up, HSE06 edges for the channel, and dielectric-dependent PBE0 edges for the vibrating glass. The channel is two mirrored halves, whose backs are capped with hydrogen and face each other across a gap.", "check_against_measurements": {"summary": "Barriers for holes were compared with 18 photoemission values from three groups, mostly of simple oxides on GaN. A change of insulator within one group's values was 0.63 eV off, against 1.03 eV for predicting no change, but among the metal oxides alone it was hardly better than predicting no change. Barriers for electrons failed the same check (1.6 eV off, no better than no change), and oxynitrides, the interface's own dipole and the other properties are unchecked.", "properties": {"barrier for holes": {"bar": "missed, with an error in a change of 0.63 eV, where 0.5 was allowed and predicting no change gives 1.03", "least_change_taken_as_resolved": "0.65 eV"}}, "failed": {"barrier for electrons": "an error in a change of 1.63 eV, against a bar of 0.50 and 1.60 for predicting no change"}}, "known_limit": "Against 12 measured cases on GaN and SiC, ten of this method's conduction edges were within about 0.8 eV, as often high as low. MgO's was about 3 eV too low, and that of an oxide of Al and Ti 1.5 eV too high. So a change in the barrier for electrons between insulators was no better than predicting none. Where our DFT code holds a lanthanide's 4f shell in the core, it uses pslibrary's PAW files with an added f projector. That projector was set by agreement with VASP, so a repeat in VASP isn't wholly independent.", "caveats": ["The learned potential treated Er as Y. DFT has Er with its 4f shell in the core, so the edges leave out any 4f levels.", "By our own rule, a cell is partly crystallised if its cations' strongest Bragg peak is over half a perfect crystal's. Glassy ones have 0.15 to 0.4 of it, and some lie between.", "The hybrid's gaps of these glasses can miss those of real films by about 2 eV either way. Silica's is 9.9 eV against a measured 8.9 (Afanas'ev and Stesmans, 2000), and MgO's barriers on GaN are 2.3 eV for holes and 0.1 for electrons, against a measured 1.2 and 2.8 (Supardan and colleagues, 2019)."], "quench_ps": 13.8, "partly_crystallised": false, "strongest_bragg_peak_of_the_cations": 0.241, "barriers_ev": {"electrons": 1.253, "holes": 1.042}, "r2scan_gap_at_one_k_point_ev": 2.279, "largest_force_left_ev_angstrom": 0.237, "structure_from_learned_potential": {"lattice_angstrom": [[9.567, 5.524, 0.0], [-9.567, 5.524, 0.0], [0.0, 0.0, 46.697]], "sites_fractional": [["Ga", 0.9954, 0.4917, 0.6009], ["Ga", 0.1665, 0.835, 0.6039], ["Ga", 0.9975, 1.0, 0.6012], ["Ga", 0.1719, 0.3359, 0.6002], ["Ga", 0.3307, 0.6706, 0.6014], ["Ga", 0.3321, 0.1659, 0.593], ["Ga", 0.5013, 0.5, 0.6], ["Ga", 0.6643, 0.8214, 0.6014], ["Ga", 0.5058, 0.0053, 0.6017], ["Ga", 0.6664, 0.3371, 0.6007], ["Ga", 0.839, 0.6675, 0.6019], ["Ga", 0.8337, 0.1631, 0.6016], ["N", 0.1612, 0.6668, 0.5882], ["N", 0.3344, 0.9983, 0.588], ["N", 0.1653, 0.1655, 0.5862], ["N", 0.3362, 0.5053, 0.5869], ["N", 0.5011, 0.8353, 0.588], ["N", 0.4989, 0.3321, 0.586], ["N", 0.6707, 0.6616, 0.5865], ["N", 0.8288, 0.9948, 0.5875], ["N", 0.6704, 0.1711, 0.5875], ["N", 0.8337, 0.5002, 0.5868], ["N", 0.0036, 0.836, 0.5878], ["N", 0.0011, 0.3278, 0.587], ["Ga", 0.1657, 0.6666, 0.546], ["Ga", 0.3332, 0.9972, 0.5449], ["Ga", 0.1645, 0.1664, 0.5442], ["Ga", 0.3338, 0.5013, 0.5453], ["Ga", 0.5004, 0.8332, 0.5459], ["Ga", 0.5019, 0.3351, 0.544], ["Ga", 0.668, 0.6666, 0.5451], ["Ga", 0.8323, 0.9992, 0.5456], ["Ga", 0.6676, 0.1674, 0.5456], ["Ga", 0.8338, 0.5008, 0.5453], ["Ga", 0.0005, 0.8333, 0.5459], ["Ga", 0.9996, 0.3325, 0.5453], ["N", 0.0, 0.5, 0.5315], ["N", 0.1667, 0.8333, 0.5315], ["N", 0.0, 0.0, 0.5315], ["N", 0.1667, 0.3333, 0.5315], ["N", 0.3333, 0.6667, 0.5315], ["N", 0.3333, 0.1667, 0.5315], ["N", 0.5, 0.5, 0.5315], ["N", 0.6667, 0.8333, 0.5315], ["N", 0.5, 0.0, 0.5315], ["N", 0.6667, 0.3333, 0.5315], ["N", 0.8333, 0.6667, 0.5315], ["N", 0.8333, 0.1667, 0.5315], ["Ga", 0.0, 0.5, 0.4896], ["Ga", 0.1667, 0.8333, 0.4896], ["Ga", 0.0, 0.0, 0.4896], ["Ga", 0.1667, 0.3333, 0.4896], ["Ga", 0.3333, 0.6667, 0.4896], ["Ga", 0.3333, 0.1667, 0.4896], ["Ga", 0.5, 0.5, 0.4896], ["Ga", 0.6667, 0.8333, 0.4896], ["Ga", 0.5, 0.0, 0.4896], ["Ga", 0.6667, 0.3333, 0.4896], ["Ga", 0.8333, 0.6667, 0.4896], ["Ga", 0.8333, 0.1667, 0.4896], ["N", 0.1667, 0.6667, 0.4759], ["N", 0.3333, 1.0, 0.4759], ["N", 0.1667, 0.1667, 0.4759], ["N", 0.3333, 0.5, 0.4759], ["N", 0.5, 0.8333, 0.4759], ["N", 0.5, 0.3333, 0.4759], ["N", 0.6667, 0.6667, 0.4759], ["N", 0.8333, 1.0, 0.4759], ["N", 0.6667, 0.1667, 0.4759], ["N", 0.8333, 0.5, 0.4759], ["N", 0.0, 0.8333, 0.4759], ["N", 1.0, 0.3333, 0.4759], ["Ga", 0.1667, 0.6667, 0.434], ["Ga", 0.3333, 1.0, 0.434], ["Ga", 0.1667, 0.1667, 0.434], ["Ga", 0.3333, 0.5, 0.434], ["Ga", 0.5, 0.8333, 0.434], ["Ga", 0.5, 0.3333, 0.434], ["Ga", 0.6667, 0.6667, 0.434], ["Ga", 0.8333, 1.0, 0.434], ["Ga", 0.6667, 0.1667, 0.434], ["Ga", 0.8333, 0.5, 0.434], ["Ga", 0.0, 0.8333, 0.434], ["Ga", 1.0, 0.3333, 0.434], ["N", 0.0, 0.5, 0.4203], ["N", 0.1667, 0.8333, 0.4203], ["N", 0.0, 0.0, 0.4203], ["N", 0.1667, 0.3333, 0.4203], ["N", 0.3333, 0.6667, 0.4203], ["N", 0.3333, 0.1667, 0.4203], ["N", 0.5, 0.5, 0.4203], ["N", 0.6667, 0.8333, 0.4203], ["N", 0.5, 0.0, 0.4203], ["N", 0.6667, 0.3333, 0.4203], ["N", 0.8333, 0.6667, 0.4203], ["N", 0.8333, 0.1667, 0.4203], ["Ga", 0.0, 0.5, 0.3784], ["Ga", 0.1667, 0.8333, 0.3784], ["Ga", 0.0, 0.0, 0.3784], ["Ga", 0.1667, 0.3333, 0.3784], ["Ga", 0.3333, 0.6667, 0.3784], ["Ga", 0.3333, 0.1667, 0.3784], ["Ga", 0.5, 0.5, 0.3784], ["Ga", 0.6667, 0.8333, 0.3784], ["Ga", 0.5, 0.0, 0.3784], ["Ga", 0.6667, 0.3333, 0.3784], ["Ga", 0.8333, 0.6667, 0.3784], ["Ga", 0.8333, 0.1667, 0.3784], ["N", 0.1667, 0.6667, 0.3647], ["N", 0.3333, 1.0, 0.3647], ["N", 0.1667, 0.1667, 0.3647], ["N", 0.3333, 0.5, 0.3647], ["N", 0.5, 0.8333, 0.3647], ["N", 0.5, 0.3333, 0.3647], ["N", 0.6667, 0.6667, 0.3647], ["N", 0.8333, 1.0, 0.3647], ["N", 0.6667, 0.1667, 0.3647], ["N", 0.8333, 0.5, 0.3647], ["N", 0.0, 0.8333, 0.3647], ["N", 1.0, 0.3333, 0.3647], ["H", 0.3333, 1.0, 0.3428], ["H", 0.1667, 0.1667, 0.3428], ["H", 0.3333, 0.5, 0.3428], ["H", 0.5, 0.8333, 0.3428], ["H", 0.6667, 0.6667, 0.3428], ["H", 0.6667, 0.1667, 0.3428], ["H", 0.8333, 0.5, 0.3428], ["H", 0.0, 0.8333, 0.3428], ["H", 1.0, 0.3333, 0.3428], ["Ga", 0.0064, 0.5012, 0.9997], ["Ga", 0.1715, 0.8339, 0.9972], ["Ga", 0.0043, 0.0011, 0.0107], ["Ga", 0.1619, 0.3248, 0.9993], ["Ga", 0.3439, 0.6645, 0.9975], ["Ga", 0.3366, 0.1649, 0.998], ["Ga", 0.5081, 0.4969, 0.9981], ["Ga", 0.6832, 0.8297, 0.9999], ["Ga", 0.4996, 0.9908, 0.0009], ["Ga", 0.6713, 0.3282, 0.9996], ["Ga", 0.835, 0.6592, 0.9987], ["Ga", 0.8247, 0.1547, 0.9999], ["N", 0.1764, 0.6696, 0.0123], ["N", 0.3334, 0.9975, 0.0131], ["N", 0.1735, 0.1665, 0.0148], ["N", 0.3348, 0.4929, 0.0116], ["N", 0.5108, 0.8279, 0.0131], ["N", 0.5034, 0.3296, 0.0131], ["N", 0.6713, 0.6602, 0.0139], ["N", 0.8367, 0.9988, 0.0161], ["N", 0.6636, 0.16, 0.0145], ["N", 0.8377, 0.4967, 0.0135], ["N", 0.0019, 0.8301, 0.013], ["N", 0.9962, 0.327, 0.0129], ["Ga", 0.1687, 0.6674, 0.0546], ["Ga", 0.3331, 0.9999, 0.055], ["Ga", 0.1709, 0.17, 0.0569], ["Ga", 0.3343, 0.4998, 0.0544], ["Ga", 0.501, 0.8321, 0.0551], ["Ga", 0.5008, 0.3332, 0.0548], ["Ga", 0.6668, 0.6654, 0.0554], ["Ga", 0.8309, 0.0, 0.0574], ["Ga", 0.666, 0.1662, 0.0558], ["Ga", 0.8336, 0.499, 0.0553], ["Ga", 0.0002, 0.8295, 0.0562], ["Ga", 0.9992, 0.3325, 0.055], ["N", 0.0, 0.5, 0.0693], ["N", 0.1667, 0.8333, 0.0693], ["N", 0.0, 0.0, 0.0693], ["N", 0.1667, 0.3333, 0.0693], ["N", 0.3333, 0.6667, 0.0693], ["N", 0.3333, 0.1667, 0.0693], ["N", 0.5, 0.5, 0.0693], ["N", 0.6667, 0.8333, 0.0693], ["N", 0.5, 0.0, 0.0693], ["N", 0.6667, 0.3333, 0.0693], ["N", 0.8333, 0.6667, 0.0693], ["N", 0.8333, 0.1667, 0.0693], ["Ga", 0.0, 0.5, 0.1112], ["Ga", 0.1667, 0.8333, 0.1112], ["Ga", 0.0, 0.0, 0.1112], ["Ga", 0.1667, 0.3333, 0.1112], ["Ga", 0.3333, 0.6667, 0.1112], ["Ga", 0.3333, 0.1667, 0.1112], ["Ga", 0.5, 0.5, 0.1112], ["Ga", 0.6667, 0.8333, 0.1112], ["Ga", 0.5, 0.0, 0.1112], ["Ga", 0.6667, 0.3333, 0.1112], ["Ga", 0.8333, 0.6667, 0.1112], ["Ga", 0.8333, 0.1667, 0.1112], ["N", 0.1667, 0.6667, 0.1249], ["N", 0.3333, 1.0, 0.1249], ["N", 0.1667, 0.1667, 0.1249], ["N", 0.3333, 0.5, 0.1249], ["N", 0.5, 0.8333, 0.1249], ["N", 0.5, 0.3333, 0.1249], ["N", 0.6667, 0.6667, 0.1249], ["N", 0.8333, 1.0, 0.1249], ["N", 0.6667, 0.1667, 0.1249], ["N", 0.8333, 0.5, 0.1249], ["N", 0.0, 0.8333, 0.1249], ["N", 1.0, 0.3333, 0.1249], ["Ga", 0.1667, 0.6667, 0.1669], ["Ga", 0.3333, 1.0, 0.1669], ["Ga", 0.1667, 0.1667, 0.1669], ["Ga", 0.3333, 0.5, 0.1669], ["Ga", 0.5, 0.8333, 0.1669], ["Ga", 0.5, 0.3333, 0.1669], ["Ga", 0.6667, 0.6667, 0.1669], ["Ga", 0.8333, 1.0, 0.1669], ["Ga", 0.6667, 0.1667, 0.1669], ["Ga", 0.8333, 0.5, 0.1669], ["Ga", 0.0, 0.8333, 0.1669], ["Ga", 1.0, 0.3333, 0.1669], ["N", 0.0, 0.5, 0.1806], ["N", 0.1667, 0.8333, 0.1806], ["N", 0.0, 0.0, 0.1806], ["N", 0.1667, 0.3333, 0.1806], ["N", 0.3333, 0.6667, 0.1806], ["N", 0.3333, 0.1667, 0.1806], ["N", 0.5, 0.5, 0.1806], ["N", 0.6667, 0.8333, 0.1806], ["N", 0.5, 0.0, 0.1806], ["N", 0.6667, 0.3333, 0.1806], ["N", 0.8333, 0.6667, 0.1806], ["N", 0.8333, 0.1667, 0.1806], ["Ga", 0.0, 0.5, 0.2225], ["Ga", 0.1667, 0.8333, 0.2225], ["Ga", 0.0, 0.0, 0.2225], ["Ga", 0.1667, 0.3333, 0.2225], ["Ga", 0.3333, 0.6667, 0.2225], ["Ga", 0.3333, 0.1667, 0.2225], ["Ga", 0.5, 0.5, 0.2225], ["Ga", 0.6667, 0.8333, 0.2225], ["Ga", 0.5, 0.0, 0.2225], ["Ga", 0.6667, 0.3333, 0.2225], ["Ga", 0.8333, 0.6667, 0.2225], ["Ga", 0.8333, 0.1667, 0.2225], ["N", 0.1667, 0.6667, 0.2362], ["N", 0.3333, 1.0, 0.2362], ["N", 0.1667, 0.1667, 0.2362], ["N", 0.3333, 0.5, 0.2362], ["N", 0.5, 0.8333, 0.2362], ["N", 0.5, 0.3333, 0.2362], ["N", 0.6667, 0.6667, 0.2362], ["N", 0.8333, 1.0, 0.2362], ["N", 0.6667, 0.1667, 0.2362], ["N", 0.8333, 0.5, 0.2362], ["N", 0.0, 0.8333, 0.2362], ["N", 1.0, 0.3333, 0.2362], ["H", 0.3333, 1.0, 0.258], ["H", 0.1667, 0.1667, 0.258], ["H", 0.3333, 0.5, 0.258], ["H", 0.5, 0.8333, 0.258], ["H", 0.6667, 0.6667, 0.258], ["H", 0.6667, 0.1667, 0.258], ["H", 0.8333, 0.5, 0.258], ["H", 0.0, 0.8333, 0.258], ["H", 1.0, 0.3333, 0.258], ["La", 0.0352, 0.203, 0.6711], ["Er", 0.248, 0.759, 0.7581], ["O", 0.6445, 0.8044, 0.8309], ["O", 0.3475, 0.1911, 0.7664], ["O", 0.5679, 0.5868, 0.7832], ["O", 0.4654, 0.8655, 0.6923], ["Er", 0.2119, 0.0219, 0.7306], ["O", 0.2207, 0.7104, 0.8716], ["O", 0.0161, 0.2399, 0.728], ["O", 0.2373, 0.1896, 0.8317], ["Er", 0.1789, 0.7805, 0.83], ["O", 0.9217, 0.0216, 0.8134], ["O", 0.9672, 0.4494, 0.6392], ["Er", 0.7553, 0.0675, 0.8001], ["O", 0.1721, 0.4594, 0.913], ["La", 0.1942, 0.6752, 0.9321], ["O", 0.1612, 0.454, 0.6877], ["O", 0.7623, 0.0091, 0.7013], ["O", 0.7371, 0.6565, 0.8983], ["Er", 0.3541, 0.5238, 0.6616], ["La", 0.6752, 0.5408, 0.67], ["O", 0.7192, 0.9109, 0.7603], ["La", 0.4243, 0.2222, 0.8632], ["La", 0.6039, 0.654, 0.7361], ["Er", 0.1209, 0.0257, 0.7989], ["O", 0.0132, 0.8443, 0.8301], ["O", 0.3773, 0.535, 0.8297], ["Er", 0.3669, 0.9758, 0.6747], ["O", 0.5308, 0.2966, 0.8185], ["O", 0.8578, 0.6625, 0.9595], ["O", 0.3711, 0.148, 0.6976], ["O", 0.2261, 0.9041, 0.7883], ["O", 0.0025, 0.0164, 0.64], ["La", 0.8727, 0.3225, 0.7375], ["O", 0.8221, 0.146, 0.642], ["O", 0.3898, 0.419, 0.8807], ["O", 0.3856, 0.9747, 0.7399], ["O", 0.0255, 0.9186, 0.8949], ["Er", 0.2591, 0.5242, 0.8712], ["O", 0.2389, 0.663, 0.8009], ["O", 0.1313, 0.2782, 0.961], ["O", 0.4301, 0.5124, 0.7052], ["O", 0.8715, 0.4786, 0.9012], ["Er", 0.5023, 0.1448, 0.9387], ["Er", 0.7733, 0.2957, 0.6643], ["O", 0.9015, 0.1493, 0.8932], ["Er", 0.8017, 0.7676, 0.8058], ["O", 0.824, 0.755, 0.7044], ["Er", 0.4482, 0.0804, 0.7941], ["Er", 0.531, 0.2537, 0.7303], ["O", 0.0302, 0.5086, 0.9607], ["O", 0.5001, 0.4846, 0.6388], ["O", 0.8526, 0.6312, 0.7754], ["La", 0.0182, 0.086, 0.8625], ["La", 0.8655, 0.3117, 0.8687], ["O", 0.1501, 0.8388, 0.9577], ["Er", 0.9101, 0.6453, 0.7301], ["Er", 0.4659, 0.7089, 0.7984], ["O", 0.0212, 0.9358, 0.758], ["Er", 0.9984, 0.8645, 0.6691], ["O", 0.5196, 0.9301, 0.7954], ["Er", 0.1021, 0.4326, 0.8071], ["Er", 0.577, 0.9695, 0.7322], ["O", 0.5228, 0.3046, 0.908], ["Er", 0.7088, 0.494, 0.9316], ["La", 0.7702, 0.438, 0.8045], ["O", 0.5209, 0.0289, 0.641], ["O", 0.9646, 0.5212, 0.8336], ["La", 0.5898, 0.8718, 0.9361], ["O", 0.3685, 0.6713, 0.9578], ["O", 0.8641, 0.6773, 0.6415], ["O", 0.3662, 0.9977, 0.841], ["O", 0.3062, 0.6666, 0.6404], ["O", 0.7481, 0.843, 0.9624], ["O", 0.6798, 0.3174, 0.9601], ["Er", 0.5793, 0.6229, 0.8652], ["O", 0.4772, 0.9632, 0.9621], ["O", 0.1991, 0.3344, 0.6386], ["La", 0.9525, 0.2954, 0.9376], ["O", 0.0786, 0.5538, 0.7421], ["O", 0.6598, 0.1886, 0.7048], ["O", 0.8995, 0.2995, 0.7876], ["O", 0.4875, 0.7299, 0.889], ["La", 0.5176, 0.9266, 0.8616], ["La", 0.1042, 0.6165, 0.671], ["O", 0.1219, 0.8095, 0.706], ["O", 0.8802, 0.4836, 0.6944], ["O", 0.7892, 0.1103, 0.9619], ["O", 0.405, 0.6957, 0.749], ["O", 0.0702, 0.0445, 0.6986], ["O", 0.0741, 0.3374, 0.8495], ["O", 0.7392, 0.5978, 0.8374], ["O", 0.701, 0.1462, 0.8382], ["O", 0.3349, 0.1727, 0.9584], ["O", 0.6687, 0.4787, 0.7261], ["Er", 0.2318, 0.462, 0.7325], ["O", 0.6467, 0.7786, 0.6399], ["La", 0.9214, 0.6788, 0.8729], ["La", 0.3379, 0.377, 0.9327], ["Er", 0.3894, 0.3752, 0.8002], ["O", 0.5528, 0.0363, 0.9032], ["O", 0.1788, 0.8576, 0.6442], ["O", 0.6575, 0.3562, 0.6398], ["La", 0.9719, 0.8844, 0.9423], ["Er", 0.906, 0.0022, 0.7311], ["Er", 0.6434, 0.9395, 0.6626], ["O", 0.2289, 0.3917, 0.7764], ["O", 0.643, 0.1938, 0.7642], ["O", 0.5335, 0.499, 0.9588]]}, "structure_after_r2scan": {"lattice_angstrom": [[9.567, 5.524, 0.0], [-9.567, 5.524, 0.0], [0.0, 0.0, 46.697]], "sites_fractional": [["Ga", 0.9948, 0.4923, 0.6015], ["Ga", 0.1658, 0.8374, 0.6042], ["Ga", 0.9976, 0.0018, 0.6017], ["Ga", 0.1718, 0.3374, 0.6006], ["Ga", 0.3305, 0.671, 0.6017], ["Ga", 0.3321, 0.168, 0.5935], ["Ga", 0.5006, 0.5017, 0.6004], ["Ga", 0.6631, 0.8245, 0.6028], ["Ga", 0.503, 0.0062, 0.6022], ["Ga", 0.6664, 0.3382, 0.6016], ["Ga", 0.8399, 0.6704, 0.602], ["Ga", 0.8307, 0.1623, 0.6033], ["N", 0.1607, 0.668, 0.5887], ["N", 0.3329, 0.9997, 0.5879], ["N", 0.1653, 0.1675, 0.5865], ["N", 0.3355, 0.5061, 0.5868], ["N", 0.5, 0.8369, 0.5883], ["N", 0.4997, 0.334, 0.5864], ["N", 0.6706, 0.665, 0.5872], ["N", 0.8283, 0.9966, 0.5882], ["N", 0.6696, 0.1717, 0.5882], ["N", 0.8337, 0.5016, 0.5873], ["N", 0.0039, 0.8386, 0.5879], ["N", 0.999, 0.3273, 0.5878], ["Ga", 0.1655, 0.6668, 0.5463], ["Ga", 0.3331, 0.9974, 0.545], ["Ga", 0.1643, 0.1666, 0.5444], ["Ga", 0.3337, 0.5014, 0.5454], ["Ga", 0.5005, 0.8336, 0.5462], ["Ga", 0.5021, 0.3354, 0.5443], ["Ga", 0.6681, 0.6673, 0.5456], ["Ga", 0.8319, 0.9995, 0.5462], ["Ga", 0.6678, 0.1676, 0.5461], ["Ga", 0.8338, 0.5009, 0.5457], ["Ga", 0.0006, 0.8338, 0.546], ["Ga", 0.9991, 0.332, 0.5458], ["N", 0.0, 0.5, 0.5315], ["N", 0.1667, 0.8333, 0.5315], ["N", 0.0, 0.0, 0.5315], ["N", 0.1667, 0.3333, 0.5315], ["N", 0.3333, 0.6667, 0.5315], ["N", 0.3333, 0.1667, 0.5315], ["N", 0.5, 0.5, 0.5315], ["N", 0.6667, 0.8333, 0.5315], ["N", 0.5, 0.0, 0.5315], ["N", 0.6667, 0.3333, 0.5315], ["N", 0.8333, 0.6667, 0.5315], ["N", 0.8333, 0.1667, 0.5315], ["Ga", 0.0, 0.5, 0.4896], ["Ga", 0.1667, 0.8333, 0.4896], ["Ga", 0.0, 0.0, 0.4896], ["Ga", 0.1667, 0.3333, 0.4896], ["Ga", 0.3333, 0.6667, 0.4896], ["Ga", 0.3333, 0.1667, 0.4896], ["Ga", 0.5, 0.5, 0.4896], ["Ga", 0.6667, 0.8333, 0.4896], ["Ga", 0.5, 0.0, 0.4896], ["Ga", 0.6667, 0.3333, 0.4896], ["Ga", 0.8333, 0.6667, 0.4896], ["Ga", 0.8333, 0.1667, 0.4896], ["N", 0.1667, 0.6667, 0.4759], ["N", 0.3333, 1.0, 0.4759], ["N", 0.1667, 0.1667, 0.4759], ["N", 0.3333, 0.5, 0.4759], ["N", 0.5, 0.8333, 0.4759], ["N", 0.5, 0.3333, 0.4759], ["N", 0.6667, 0.6667, 0.4759], ["N", 0.8333, 1.0, 0.4759], ["N", 0.6667, 0.1667, 0.4759], ["N", 0.8333, 0.5, 0.4759], ["N", 0.0, 0.8333, 0.4759], ["N", 1.0, 0.3333, 0.4759], ["Ga", 0.1667, 0.6667, 0.434], ["Ga", 0.3333, 1.0, 0.434], ["Ga", 0.1667, 0.1667, 0.434], ["Ga", 0.3333, 0.5, 0.434], ["Ga", 0.5, 0.8333, 0.434], ["Ga", 0.5, 0.3333, 0.434], ["Ga", 0.6667, 0.6667, 0.434], ["Ga", 0.8333, 1.0, 0.434], ["Ga", 0.6667, 0.1667, 0.434], ["Ga", 0.8333, 0.5, 0.434], ["Ga", 0.0, 0.8333, 0.434], ["Ga", 1.0, 0.3333, 0.434], ["N", 0.0, 0.5, 0.4203], ["N", 0.1667, 0.8333, 0.4203], ["N", 0.0, 0.0, 0.4203], ["N", 0.1667, 0.3333, 0.4203], ["N", 0.3333, 0.6667, 0.4203], ["N", 0.3333, 0.1667, 0.4203], ["N", 0.5, 0.5, 0.4203], ["N", 0.6667, 0.8333, 0.4203], ["N", 0.5, 0.0, 0.4203], ["N", 0.6667, 0.3333, 0.4203], ["N", 0.8333, 0.6667, 0.4203], ["N", 0.8333, 0.1667, 0.4203], ["Ga", 0.0, 0.5, 0.3784], ["Ga", 0.1667, 0.8333, 0.3784], ["Ga", 0.0, 0.0, 0.3784], ["Ga", 0.1667, 0.3333, 0.3784], ["Ga", 0.3333, 0.6667, 0.3784], ["Ga", 0.3333, 0.1667, 0.3784], ["Ga", 0.5, 0.5, 0.3784], ["Ga", 0.6667, 0.8333, 0.3784], ["Ga", 0.5, 0.0, 0.3784], ["Ga", 0.6667, 0.3333, 0.3784], ["Ga", 0.8333, 0.6667, 0.3784], ["Ga", 0.8333, 0.1667, 0.3784], ["N", 0.1667, 0.6667, 0.3647], ["N", 0.3333, 1.0, 0.3647], ["N", 0.1667, 0.1667, 0.3647], ["N", 0.3333, 0.5, 0.3647], ["N", 0.5, 0.8333, 0.3647], ["N", 0.5, 0.3333, 0.3647], ["N", 0.6667, 0.6667, 0.3647], ["N", 0.8333, 1.0, 0.3647], ["N", 0.6667, 0.1667, 0.3647], ["N", 0.8333, 0.5, 0.3647], ["N", 0.0, 0.8333, 0.3647], ["N", 1.0, 0.3333, 0.3647], ["H", 0.3333, 1.0, 0.3428], ["H", 0.1667, 0.1667, 0.3428], ["H", 0.3333, 0.5, 0.3428], ["H", 0.5, 0.8333, 0.3428], ["H", 0.6667, 0.6667, 0.3428], ["H", 0.6667, 0.1667, 0.3428], ["H", 0.8333, 0.5, 0.3428], ["H", 0.0, 0.8333, 0.3428], ["H", 1.0, 0.3333, 0.3428], ["Ga", 0.0051, 0.5044, 0.9993], ["Ga", 0.169, 0.8375, 0.997], ["Ga", 0.002, 0.0026, 0.0104], ["Ga", 0.1607, 0.3289, 0.9982], ["Ga", 0.3418, 0.6683, 0.9973], ["Ga", 0.3341, 0.1684, 0.9979], ["Ga", 0.5061, 0.4993, 0.9977], ["Ga", 0.6788, 0.8316, 0.9994], ["Ga", 0.4988, 0.9962, 0.0009], ["Ga", 0.6694, 0.3308, 0.9983], ["Ga", 0.8316, 0.6601, 0.9981], ["Ga", 0.8258, 0.1591, 0.9992], ["N", 0.1747, 0.6727, 0.0122], ["N", 0.3316, 0.0007, 0.0132], ["N", 0.1704, 0.1694, 0.0143], ["N", 0.3338, 0.4965, 0.0113], ["N", 0.5086, 0.8316, 0.013], ["N", 0.5028, 0.3325, 0.0128], ["N", 0.6695, 0.663, 0.0136], ["N", 0.8345, 0.0008, 0.0157], ["N", 0.6646, 0.1646, 0.0141], ["N", 0.8356, 0.4985, 0.013], ["N", 0.9988, 0.8311, 0.013], ["N", 0.996, 0.3308, 0.0127], ["Ga", 0.1686, 0.6678, 0.0544], ["Ga", 0.3328, 0.0003, 0.0548], ["Ga", 0.1708, 0.1705, 0.0565], ["Ga", 0.334, 0.5001, 0.054], ["Ga", 0.5008, 0.8326, 0.0549], ["Ga", 0.501, 0.3337, 0.0545], ["Ga", 0.6666, 0.6656, 0.0551], ["Ga", 0.8305, 0.0003, 0.057], ["Ga", 0.6662, 0.1671, 0.0553], ["Ga", 0.8331, 0.499, 0.0548], ["Ga", 0.9998, 0.8296, 0.056], ["Ga", 0.9992, 0.3331, 0.0547], ["N", 0.0, 0.5, 0.0693], ["N", 0.1667, 0.8333, 0.0693], ["N", 0.0, 0.0, 0.0693], ["N", 0.1667, 0.3333, 0.0693], ["N", 0.3333, 0.6667, 0.0693], ["N", 0.3333, 0.1667, 0.0693], ["N", 0.5, 0.5, 0.0693], ["N", 0.6667, 0.8333, 0.0693], ["N", 0.5, 0.0, 0.0693], ["N", 0.6667, 0.3333, 0.0693], ["N", 0.8333, 0.6667, 0.0693], ["N", 0.8333, 0.1667, 0.0693], ["Ga", 0.0, 0.5, 0.1112], ["Ga", 0.1667, 0.8333, 0.1112], ["Ga", 0.0, 0.0, 0.1112], ["Ga", 0.1667, 0.3333, 0.1112], ["Ga", 0.3333, 0.6667, 0.1112], ["Ga", 0.3333, 0.1667, 0.1112], ["Ga", 0.5, 0.5, 0.1112], ["Ga", 0.6667, 0.8333, 0.1112], ["Ga", 0.5, 0.0, 0.1112], ["Ga", 0.6667, 0.3333, 0.1112], ["Ga", 0.8333, 0.6667, 0.1112], ["Ga", 0.8333, 0.1667, 0.1112], ["N", 0.1667, 0.6667, 0.1249], ["N", 0.3333, 1.0, 0.1249], ["N", 0.1667, 0.1667, 0.1249], ["N", 0.3333, 0.5, 0.1249], ["N", 0.5, 0.8333, 0.1249], ["N", 0.5, 0.3333, 0.1249], ["N", 0.6667, 0.6667, 0.1249], ["N", 0.8333, 1.0, 0.1249], ["N", 0.6667, 0.1667, 0.1249], ["N", 0.8333, 0.5, 0.1249], ["N", 0.0, 0.8333, 0.1249], ["N", 1.0, 0.3333, 0.1249], ["Ga", 0.1667, 0.6667, 0.1669], ["Ga", 0.3333, 1.0, 0.1669], ["Ga", 0.1667, 0.1667, 0.1669], ["Ga", 0.3333, 0.5, 0.1669], ["Ga", 0.5, 0.8333, 0.1669], ["Ga", 0.5, 0.3333, 0.1669], ["Ga", 0.6667, 0.6667, 0.1669], ["Ga", 0.8333, 1.0, 0.1669], ["Ga", 0.6667, 0.1667, 0.1669], ["Ga", 0.8333, 0.5, 0.1669], ["Ga", 0.0, 0.8333, 0.1669], ["Ga", 1.0, 0.3333, 0.1669], ["N", 0.0, 0.5, 0.1806], ["N", 0.1667, 0.8333, 0.1806], ["N", 0.0, 0.0, 0.1806], ["N", 0.1667, 0.3333, 0.1806], ["N", 0.3333, 0.6667, 0.1806], ["N", 0.3333, 0.1667, 0.1806], ["N", 0.5, 0.5, 0.1806], ["N", 0.6667, 0.8333, 0.1806], ["N", 0.5, 0.0, 0.1806], ["N", 0.6667, 0.3333, 0.1806], ["N", 0.8333, 0.6667, 0.1806], ["N", 0.8333, 0.1667, 0.1806], ["Ga", 0.0, 0.5, 0.2225], ["Ga", 0.1667, 0.8333, 0.2225], ["Ga", 0.0, 0.0, 0.2225], ["Ga", 0.1667, 0.3333, 0.2225], ["Ga", 0.3333, 0.6667, 0.2225], ["Ga", 0.3333, 0.1667, 0.2225], ["Ga", 0.5, 0.5, 0.2225], ["Ga", 0.6667, 0.8333, 0.2225], ["Ga", 0.5, 0.0, 0.2225], ["Ga", 0.6667, 0.3333, 0.2225], ["Ga", 0.8333, 0.6667, 0.2225], ["Ga", 0.8333, 0.1667, 0.2225], ["N", 0.1667, 0.6667, 0.2362], ["N", 0.3333, 1.0, 0.2362], ["N", 0.1667, 0.1667, 0.2362], ["N", 0.3333, 0.5, 0.2362], ["N", 0.5, 0.8333, 0.2362], ["N", 0.5, 0.3333, 0.2362], ["N", 0.6667, 0.6667, 0.2362], ["N", 0.8333, 1.0, 0.2362], ["N", 0.6667, 0.1667, 0.2362], ["N", 0.8333, 0.5, 0.2362], ["N", 0.0, 0.8333, 0.2362], ["N", 1.0, 0.3333, 0.2362], ["H", 0.3333, 1.0, 0.258], ["H", 0.1667, 0.1667, 0.258], ["H", 0.3333, 0.5, 0.258], ["H", 0.5, 0.8333, 0.258], ["H", 0.6667, 0.6667, 0.258], ["H", 0.6667, 0.1667, 0.258], ["H", 0.8333, 0.5, 0.258], ["H", 0.0, 0.8333, 0.258], ["H", 1.0, 0.3333, 0.258], ["La", 0.0345, 0.2083, 0.6713], ["Er", 0.2393, 0.7819, 0.7562], ["O", 0.6333, 0.8355, 0.8273], ["O", 0.3218, 0.1989, 0.769], ["O", 0.5358, 0.5806, 0.7808], ["O", 0.4318, 0.8686, 0.6923], ["Er", 0.203, 0.0388, 0.7326], ["O", 0.2235, 0.7273, 0.8657], ["O", 0.951, 0.2108, 0.7213], ["O", 0.2234, 0.2117, 0.8324], ["Er", 0.1661, 0.7936, 0.8259], ["O", 0.9172, 0.0394, 0.8147], ["O", 0.9709, 0.4523, 0.64], ["Er", 0.7408, 0.0676, 0.802], ["O", 0.1685, 0.4777, 0.9105], ["La", 0.191, 0.685, 0.9315], ["O", 0.1632, 0.4625, 0.6897], ["O", 0.6976, 0.9307, 0.7058], ["O", 0.7164, 0.6555, 0.8965], ["Er", 0.3518, 0.5233, 0.6624], ["La", 0.6791, 0.5523, 0.6695], ["O", 0.7165, 0.8954, 0.7654], ["La", 0.4105, 0.2361, 0.862], ["La", 0.6171, 0.6625, 0.7363], ["Er", 0.1211, 0.047, 0.7993], ["O", 0.0068, 0.8607, 0.8275], ["O", 0.3805, 0.5633, 0.8288], ["Er", 0.3584, 0.9928, 0.6745], ["O", 0.5149, 0.3201, 0.8186], ["O", 0.8438, 0.6609, 0.9587], ["O", 0.3532, 0.1582, 0.6977], ["O", 0.2112, 0.9171, 0.7845], ["O", 0.0057, 0.021, 0.6405], ["La", 0.8604, 0.3305, 0.739], ["O", 0.8116, 0.1433, 0.6444], ["O", 0.3839, 0.4394, 0.8789], ["O", 0.3903, 0.0093, 0.7405], ["O", 0.0015, 0.9298, 0.8939], ["Er", 0.25, 0.5376, 0.8681], ["O", 0.2391, 0.6867, 0.7977], ["O", 0.133, 0.2968, 0.9595], ["O", 0.4309, 0.5315, 0.7059], ["O", 0.8586, 0.4904, 0.8983], ["Er", 0.4884, 0.1531, 0.9381], ["Er", 0.7804, 0.3065, 0.6655], ["O", 0.8911, 0.1804, 0.89], ["Er", 0.803, 0.8072, 0.8027], ["O", 0.8323, 0.7593, 0.7027], ["Er", 0.4417, 0.1015, 0.7914], ["Er", 0.5263, 0.2582, 0.7274], ["O", 0.0267, 0.5185, 0.9603], ["O", 0.4982, 0.4897, 0.6391], ["O", 0.8254, 0.6631, 0.7694], ["La", 0.0069, 0.1067, 0.8615], ["La", 0.8525, 0.3343, 0.8629], ["O", 0.1432, 0.8442, 0.9579], ["Er", 0.9108, 0.6495, 0.728], ["Er", 0.4624, 0.727, 0.7955], ["O", 0.0179, 0.9749, 0.7597], ["Er", 0.0001, 0.8721, 0.6698], ["O", 0.5184, 0.9538, 0.7854], ["Er", 0.081, 0.4563, 0.8031], ["Er", 0.5477, 0.9463, 0.7336], ["O", 0.5087, 0.3137, 0.908], ["Er", 0.6986, 0.4977, 0.9292], ["La", 0.7389, 0.4679, 0.7996], ["O", 0.508, 0.0308, 0.6414], ["O", 0.9513, 0.5461, 0.8268], ["La", 0.5834, 0.8847, 0.9348], ["O", 0.3651, 0.6819, 0.9576], ["O", 0.8697, 0.6881, 0.6414], ["O", 0.3474, 0.0111, 0.8358], ["O", 0.3089, 0.6658, 0.6407], ["O", 0.7364, 0.8473, 0.9616], ["O", 0.672, 0.3224, 0.9585], ["Er", 0.5664, 0.64, 0.8625], ["O", 0.4811, 0.9809, 0.9621], ["O", 0.2009, 0.3403, 0.6391], ["La", 0.9474, 0.3094, 0.9353], ["O", 0.0708, 0.57, 0.7441], ["O", 0.6554, 0.1881, 0.7046], ["O", 0.8841, 0.2909, 0.7871], ["O", 0.4845, 0.747, 0.8882], ["La", 0.4878, 0.9302, 0.861], ["La", 0.1115, 0.6274, 0.6709], ["O", 0.1216, 0.8219, 0.7092], ["O", 0.8851, 0.4947, 0.6934], ["O", 0.7982, 0.1228, 0.9609], ["O", 0.3998, 0.7215, 0.7466], ["O", 0.0557, 0.0449, 0.6996], ["O", 0.0684, 0.3714, 0.8453], ["O", 0.7289, 0.6329, 0.8343], ["O", 0.6753, 0.1458, 0.8374], ["O", 0.3281, 0.1797, 0.9588], ["O", 0.6685, 0.481, 0.722], ["Er", 0.2507, 0.505, 0.7327], ["O", 0.6412, 0.7907, 0.6414], ["La", 0.9043, 0.6967, 0.8698], ["La", 0.3375, 0.3967, 0.9312], ["Er", 0.3649, 0.3878, 0.8], ["O", 0.5155, 0.0317, 0.9034], ["O", 0.1772, 0.8629, 0.645], ["O", 0.6622, 0.3602, 0.6407], ["La", 0.9556, 0.8822, 0.9416], ["Er", 0.8851, 0.9954, 0.73], ["Er", 0.6201, 0.9381, 0.6648], ["O", 0.2136, 0.4133, 0.7744], ["O", 0.6332, 0.2586, 0.7664], ["O", 0.5295, 0.5042, 0.9584]]}, "definitions": "The barrier for holes is the channel's valence edge less the insulator's, and that for electrons is the insulator's conduction edge less the channel's. By our own rule, the glass's valence edge passes over one filled level for every 20 anions, which in oxides usually puts it 0.2 to 0.7 eV under the highest, and with nitrogen can put it further. Its conduction edge passes over up to as many empty levels that are spread over fewer than ten atoms.", "run_times": ["r²SCAN and HSE06 on the channel's crystal in our DFT code (4 atoms): 11 s on 16 vCPUs (Intel Xeon).", "melt, quench and vibrations of the glass with PET-MAD, 6 runs (95 atoms): 1,516 to 1,742 s each on 4 vCPUs (AMD EPYC).", "r²SCAN relaxation of the glass in our DFT code, 6 runs (95 atoms): 236 to 958 s each on 16 vCPUs (Intel Xeon).", "levels of the glass in our DFT code, once with HSE06 and twice with dielectric-dependent PBE0, 6 runs (95 atoms): 348 to 632 s each on 16 vCPUs (Intel Xeon).", "melt and quench of the insulator on the channel with PET-MAD, 10 runs (277 atoms): 1,313 to 5,399 s each on 16 vCPUs (AMD EPYC).", "r²SCAN relaxation of the stack in our DFT code, 10 runs (367 atoms): 609 to 1,323 s each on 16 vCPUs (Intel Xeon)."]}